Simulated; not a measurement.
{"formula": "MgAu4Zn3", "space_group": "P4/mmm", "property": "relaxed structure and formation energy", "method": {"name": "r²SCAN", "program": "dft", "known_error": "On alloys and other crystals with few anions or none in our tests, it missed measured formation enthalpies by 0.05 eV per atom and volumes by 1.5% on average. Its competing phases and elements may have used any of our builds. Put on one zero, their energies agreed within 0.13 meV per atom in nine of ten, but about one magnetic run in fifty ended in another state."}, "notes": ["A learned potential took the relaxation's first steps, and DFT finished it. No distortion of lower symmetry was looked for, except any that an order of spins or orbitals brings, so the crystal may be unstable against one.", "The values with spin–orbit coupling rest on a further run, with no atom moved. All the others leave it out.", "The hull is built from a list of measured and predicted phases of these elements, in the same method. Most of those were relaxed by a learned potential and then loosely by DFT, which in a few left the potential's cell as it was.", "In our tests the cohesive energies of 22 transition metals missed by 0.4 eV per atom on average, and a compound carries its elements' errors in proportion.", "The states at the Fermi level are averaged over about 0.1 eV.", "A label such as Zn1 counts that element's sites, in the structure's order.", "The formation energy is relative to hcp Mg, fcc Au and hcp Zn.", "Our list of phases has no other structure of this formula, so none was compared."], "values": {"formation_energy_eV_per_atom": -0.324, "energy_above_hull_meV_per_atom": 7, "cohesive_energy_eV_per_atom": 2.8, "band_gap_eV": 0.0, "states_at_fermi_level_per_eV_per_atom": 0.24, "unenhanced_sommerfeld_coefficient_mJ_per_K2_per_mol_of_atoms": 0.56, "density_g_per_cm3": 13.06, "volume_Å3_per_atom": 16.03, "magnetic_order": "none", "formation_energy_with_spin_orbit_eV_per_atom": -0.331, "band_gap_with_spin_orbit_eV": 0.0, "states_at_fermi_level_with_spin_orbit_per_eV_per_atom": 0.25, "dimensions_of_bonding": 3, "is_polar": false, "nearest_neighbours_Å": {"Au–Zn": 2.72, "Mg–Au": 2.78}, "neighbours": {"Mg": "8 Au at 2.78 Å and 4 Zn at 3.12 Å", "Au": "6 Zn (4 at 2.72 and 2 at 2.78 Å), 2 Mg at 2.78 Å and 5 Au (4 at 3.12 and 1 at 3.19 Å)", "Zn1": "8 Au at 2.72 Å and 4 Zn at 3.12 Å", "Zn2": "8 Au at 2.78 Å and 4 Mg at 3.12 Å", "Zn3": "8 Au at 2.72 Å and 4 Zn at 3.12 Å"}, "lowest_mixture_of_other_formulas": [{"formula": "MgAu2Zn", "space_group": "P6_3/mmc", "share_of_atoms": 0.5, "formation_energy_eV_per_atom": -0.431, "structure_is_from": "OQMD"}, {"formula": "AuZn", "space_group": "P2_13", "share_of_atoms": 0.5, "formation_energy_eV_per_atom": -0.232, "structure_is_by_analogy": true}], "energy_above_that_mixture_meV_per_atom": 7}, "structure": {"cell": {"a": 4.419, "c": 6.567}, "sites": [["Mg", "1a", 0, 0, 0], ["Au", "4i", 0, 0.5, 0.2572], ["Zn", "1b", 0, 0, 0.5], ["Zn", "1c", 0.5, 0.5, 0], ["Zn", "1d", 0.5, 0.5, 0.5]], "relaxed_in": "r²SCAN", "before_relaxation": {"source": "a calculated one from the Alexandria database", "space_group": "P4/mmm", "cell": {"a": 4.532, "c": 6.467}, "sites": [["Mg", "1a", 0, 0, 0], ["Au", "4i", 0, 0.5, 0.2552], ["Zn", "1b", 0, 0, 0.5], ["Zn", "1c", 0.5, 0.5, 0], ["Zn", "1d", 0.5, 0.5, 0.5]]}}, "notes_on_the_results": {"notes": ["The AuZn in the mixture lies 10 meV per atom below a measured form, which is in space group Pm-3m (COD 1510322).", "The relaxed crystal is itself among the listed phases, one from Alexandria.", "No lower state came from starting with parallel spins."]}, "run_times": {"relaxation_and_ground_state": ["The learned potential PET-MAD, first guess at the structure, which DFT may not use (8 atoms): 13 s on 4 vCPUs (AMD EPYC).", "r²SCAN single point, 5 runs (8 atoms): from 6 s (256 k-points, light settings) to 15 s (640 k-points) on 4 vCPUs (AMD EPYC), summing to 56 s.", "r²SCAN relaxation (8 atoms, 294 k-points, 7 steps): 16 s on 4 vCPUs (AMD EPYC).", "r²SCAN single point with band energies (8 atoms, 384 k-points, bands at 179 k-points): 17 s on 4 vCPUs (AMD EPYC).", "r²SCAN single point with density of states (8 atoms, 245 k-points, 1,960-point k-mesh for the density of states): 13 s on 4 vCPUs (AMD EPYC).", "r²SCAN+SOC single point with density of states (8 atoms, 245 k-points, 1,960-point k-mesh for the density of states): 18 s on 16 vCPUs (AMD EPYC).", "Together these used 12 vCPU-minutes."]}}